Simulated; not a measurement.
{"formula": "Mn5Co2", "space_group": "R-3m", "property": "magnetic moments under pressure", "method": {"name": "r²SCAN, from cells of slightly less and more volume with the shape and atoms relaxed, at 0 K", "program": "dft", "known_error": "In our tests of r²SCAN on three strongly magnetic metals, the net moment's fall with pressure was within 12% of the measured one in two of them, but three times too small in YFe₂, and in 29 crystals whose d ln m/d ln V was 1 or more, another meta-GGA found no magnetic order in half, and typically differed by a factor of two in the rest."}, "notes": ["r²SCAN can give V, Cr or Mn moments that are too large, or that the real metal lacks, and may then make it far too soft. In one test, on ten metals in which a third or more of the atoms were of those elements and had at least 1 μB, three bulk moduli were 24 to 43% below the measured ones, and the rest within 18%.", "The remaining notes are on the crystal's structure and ground state.", "r²SCAN puts the magnetic metals Cr, Fe and Co too low in energy beside many of their compounds, so one that has been made can seem unstable, most of all where that element is among its competing phases.", "r²SCAN can give a metal moments that are too large, or that the real one lacks, and can choose the wrong order.", "r²SCAN's large moments on Mn made several metals' volumes over 5% too large in our tests."], "caution": "The crystal's structure or ground state is in some doubt; see the notes after the results.", "structure": {"cell": {"a": 4.172, "c": 17.743}, "sites": [["Mn", "3a", 0, 0, 0], ["Mn", "6c", 0, 0, 0.1412], ["Mn", "6c", 0, 0, 0.4236], ["Co", "6c", 0, 0, 0.2836]], "relaxed_in": "r²SCAN", "starting_structure": "a calculated one from the Alexandria database"}, "values": {"log_moment_slope_with_log_volume": 0.68, "hydrostatic_bulk_modulus_GPa": 115}, "ground_state": {"method": "r²SCAN", "program": "dft", "energy_above_hull_meV_per_atom": 65, "magnetic_order": "antiferromagnetic"}, "notes_on_the_results": {"notes": ["With 2% less and more volume (steps of 0.02 in ln V), and the shape and atoms relaxed, in the same magnetic order, the pressure changes by +2.41 and −2.19 GPa, which is a bulk modulus of 115 GPa. Each 1% of volume changes a by 0.33% and c by 0.34%.", "The integral of the spin density's size, which is 3.08 μB per atom, changes by −1.39% when squeezed and by +1.34% when stretched, so d ln m/d ln V is 0.68.", "The remaining notes are on the crystal's structure and ground state.", "The crystal's relaxation moved far from the starting structure.", "The crystal's relaxation began in space group C2/c with 14 atoms in the primitive cell, and ended within 0.03 Å of the higher symmetry of space group R-3m."]}, "run_times": {"this_property": ["r²SCAN relaxation in a fixed cell, 9 runs (28 atoms, 252 k-points, spin-polarised): from 42 s (2 steps) to 2.0 min (3 steps) on 16 vCPUs (AMD EPYC), summing to 14 min."]}}